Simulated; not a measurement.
{"formula": "V2AuSn", "space_group": "I4/mmm", "property": "orbital make-up of the electronic states", "method": {"name": "r²SCAN, with Löwdin's projections of the states", "program": "our DFT code", "known_error": "In our tests on 61 crystals, our DFT code and VASP agreed within 0.05 eV on a centre and 1 point on a share nine times in ten, but another choice of orbitals often changes a share by 10 to 60% of itself, and typically moves a centre by 0.1 eV, or by 0.3 for an early metal's d and 0.7 for a metal's p."}, "notes": ["Our DFT code projects the states on free atoms' orbitals, made orthogonal by Löwdin's method, and our own script averages over energy, so counts and shares are approximate.", "A shell's centre is the mean energy of the middle 80% of its filled states, over all its element's atoms, and its marks are the means around their 10% and 90% points. Its count includes its share of the bonds, so a formally empty shell has one too.", "Energies are from the Fermi level, and states are counted down to −12 eV, or −17 for V 3d, Sn 5s and Sn 5p. A shell may have gaps between its marks, so its centre is a mean and needn't be a level. Weight in a distant band can pull a mark far out, and the centre too.", "Densities of states are of both spins, and are converged to about 5%, except beside narrow peaks and in dips. Those at the Fermi level are averaged over about 0.1 eV, so beside a steep edge they take in its tail.", "The rest of the states lies in shells that aren't named, such as most elements' outer s, or in no orbital, as between the atoms. Most metals' empty p shells aren't projected on, so their neighbours' counts and shares take in part of that weight.", "These states are calculated without spin–orbit coupling, which would split Au 5d and Sn 5p.", "The remaining notes are on the crystal's structure and ground state.", "r²SCAN can give a metal moments that are too large, or that the real one lacks, and can choose the wrong order.", "r²SCAN's large moments on V made several metals' volumes over 5% too large in our tests."], "structure": {"cell": {"a": 4.013, "c": 8.379}, "sites": [["V", "4d", 0, 0.5, 0.25], ["Au", "2a", 0, 0, 0], ["Sn", "2b", 0, 0, 0.5]], "relaxed_in": "r²SCAN", "starting_structure": "a calculated one from the Alexandria database"}, "values": {"filled_shells": {"V 3d": {"electrons_per_atom": 4.0, "centre_eV": -1.69, "lower_mark_eV": -4.4, "upper_mark_eV": -0.7}, "Au 5d": {"electrons_per_atom": 9.6, "centre_eV": -5.62, "lower_mark_eV": -6.4, "upper_mark_eV": -3.7}, "Sn 5s": {"electrons_per_atom": 1.4, "centre_eV": -8.58, "lower_mark_eV": -10.4, "upper_mark_eV": -3.5}, "Sn 5p": {"electrons_per_atom": 3.2, "centre_eV": -3.97, "lower_mark_eV": -6.9, "upper_mark_eV": -1.3}}, "states_at_the_fermi_level_per_eV_per_atom": 0.43, "mean_states_per_eV_per_atom_in_ranges_from_the_fermi_level": {"−1.5 to 0 eV": 0.75, "−0.3 to 0 eV": 0.38, "0 to 0.3 eV": 0.56, "0 to 1.5 eV": 0.66}, "shares_at_the_fermi_level_percent": {"V 3d": 78, "Sn 5p": 8, "Au 5d": 4, "Sn 5s": 1, "the rest": 9}, "states_at_the_fermi_level_per_eV_per_atom_of_its_element": {"V 3d": 0.66, "Au 5d": 0.076, "Sn 5s": 0.016, "Sn 5p": 0.14}}, "ground_state": {"method": "r²SCAN", "program": "our DFT code", "energy_above_hull_meV_per_atom": 0, "magnetic_order": "antiferromagnetic"}, "notes_on_the_results": {"notes": ["Within 1.5 eV of the Fermi level the density of states, per eV and atom and averaged over about 0.1 eV, is highest (1.61) at the lower end of that range. Within 1.5 eV of the Fermi level it is lowest (0.26) at −0.35 eV."]}, "run_times": {"this_property": ["Our DFT code, r²SCAN single point with density of states (4 atoms, 10×10×10 k-mesh, 18×18×18 k-mesh for the density of states, spin-polarised): 38 s on 16 vCPUs (Intel Xeon)."]}}